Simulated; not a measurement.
{"formula": "Hf6AuSb2", "space_group": "P-62m", "property": "plasma frequency and Fermi velocity", "method": {"name": "r²SCAN", "program": "The DFT code and BoltzTraP2 26.3.1", "known_error": "In our tests on 28 metals, its plasma frequencies missed the measured ones by 13% in the median and were mostly too high, most of all in the magnets Fe and FeSn, at 1.7 and 2.6 times the measured."}, "notes": ["BoltzTraP2 interpolated the bands from 120 irreducible k-points. The sums over the Fermi surface are at 300 K, without spin–orbit coupling. The plasma frequency is Drude's, unscreened. All electrons are taken to have one mean free path λ, which isn't calculated. Correlations that make electrons heavier are left out."], "structure": {"cell": {"a": 7.72, "c": 3.736}, "sites": [["Hf", "3f", 0.4042, 0, 0], ["Hf", "3g", 0.7459, 0, 0.5], ["Au", "1a", 0, 0, 0], ["Sb", "2d", "1/3", "2/3", 0.5]], "relaxed_in": "r²SCAN", "starting_structure": "a calculated one from the Alexandria database"}, "values": {"plasma_frequency_eV": 3.19, "rms_fermi_velocity_1e5_m_per_s": 3.86, "resistivity_times_mean_free_path_1e-16_ohm_m2": 19.2, "lowest_plasma_frequency_eV": 1.54, "highest_plasma_frequency_eV": 5.07, "resistivity_times_mean_free_path_along_best_axis_1e-16_ohm_m2": 7.73, "resistivity_times_mean_free_path_along_worst_axis_1e-16_ohm_m2": 75.7}, "ground_state": {"method": "r²SCAN", "program": "dft", "energy_above_hull_meV_per_atom": 0, "magnetic_order": "none"}, "notes_on_the_results": {"notes": ["The plasma frequency is 1.54 eV in the ab plane and 5.07 along c, with a root mean square of 3.19. On their own k-mesh, these sums have 0.56 states per eV and atom at the Fermi level.", "The resistivity times λ is 75.7 × 10⁻¹⁶ Ω m² in the ab plane and 7.73 along c, with a harmonic mean of 19.2."]}, "run_times": {"this_property": ["r²SCAN single point with band energies (9 atoms, 275 k-points, bands at 49 k-points): 29 s on 4 vCPUs (AMD EPYC).", "r²SCAN single point with band energies, 2 runs (9 atoms, 275 k-points): 17 s (bands at 120 k-points) and 37 s (bands at 320 k-points) on 16 vCPUs (AMD EPYC).", "BoltzTraP2, band interpolation and Boltzmann transport, 2 runs (9 atoms): 3 s (6 bands, 49 irreducible k-points) and 3 s (7 bands, 120 irreducible k-points) on 4 vCPUs (AMD EPYC).", "Together these used 17 vCPU-minutes."]}}